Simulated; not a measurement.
{"formula": "CePtGa", "space_group": "Pnma", "property": "a calculation that gave no result", "of": {"calculation": "magnetocrystalline anisotropy", "settings": {"functional": "r2SCAN", "self-consistent": false}}, "method": {"name": "magnetocrystalline anisotropy, for the crystal as relaxed in r²SCAN", "program": "dft"}, "notes": ["The remaining notes are on the crystal's structure and ground state.", "r²SCAN leaves the 4f electron of trivalent Ce at the Fermi level, which can make an insulator a metal. A partly filled 4f shell has several states in r²SCAN, and a calculation can end in one that is up to 0.1 eV per atom above the lowest.", "r²SCAN can give a metal moments that are too large, or that the real one lacks, and can choose the wrong order."], "caution": "The crystal's structure or ground state is in some doubt; see the notes after the results.", "structure": {"cell": {"a": 7.143, "b": 4.497, "c": 7.752}, "sites": [["Ce", "4c", 0.0195, 0.25, 0.2], ["Pt", "4c", 0.2812, 0.25, 0.9045], ["Ga", "4c", 0.1692, 0.25, 0.5771]], "relaxed_in": "r²SCAN", "starting_structure": "a calculated one from the Materials Project"}, "ground_state": {"method": "r²SCAN", "program": "dft", "energy_above_hull_meV_per_atom": 0, "magnetic_order": "ferromagnetic", "kind_of_order_is_decided_in_this_method": false}, "notes_on_the_results": {"notes": ["The anisotropy is not settled, since the spins' response to spin–orbit coupling could not be solved.", "The remaining notes are on the crystal's structure and ground state.", "Learned potentials relaxed some other structures of this formula and put them higher, and DFT didn't calculate them, so one may still be lower.", "The magnetic order is undecided, since the lowest states are too close to rank with confidence."]}, "run_times": {"this_calculation": ["r²SCAN single point with force-theorem magnetic anisotropy, stopped by an error (12 atoms, 250 k-points, spin-polarised): 2.4 min on 16 vCPUs (AMD EPYC)."]}}